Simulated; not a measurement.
{"material": "A free film of polar orthorhombic (Pca2₁) Hf0.5Zr0.5O2 with (111) faces, 3 layers of cations thick, with its lattice free, bare", "series": ["A free film of polar orthorhombic (Pca2₁) Hf0.5Zr0.5O2 with (111) faces, 3 layers of cations thick, bare. What changes is the strain.", "A free film of polar orthorhombic (Pca2₁) Hf0.5Zr0.5O2 with (111) faces, with its lattice free, bare. What changes is the thickness.", "A free film of a compound in the phase polar orthorhombic (Pca2₁) with (111) faces, 3 layers of cations thick, with its lattice free, bare. What changes is the compound.", "A free film of Hf0.5Zr0.5O2 with faces that come from the fluorite cube's {111}, 3 layers of cations thick, with its lattice free, bare. What changes is the phase and its face."], "method": "Plane-wave PAW DFT in VASP 6.6.1, with static nuclei and a 600 eV cutoff, on a neutral periodic film of Zr6Hf6O24 with 14 Å of vacuum and a dipole correction. It was cut from the crystal's r²SCAN+rVV10 structure (indexed on a cell of 5.248, 5.039 and 5.061 Å at 90.0°, 90.2° and 90.0°), with a face of 7.142 × 7.275 Å at 60.9°. Hf and Zr fill alternate planes, which cross the film. Energies are on a 1×2 k-mesh that is shifted off Γ. Levels are on a 2×2 one with Γ, which can miss a band's edge, and so are HSE06's energies, as differences from r²SCAN+rVV10's. One-shot HSE06 is HSE06's energy and levels on r²SCAN+rVV10's orbitals, without self-consistency. There is no vibrational energy, substrate or electrode. It began as the film that was found at that lattice with the help of the learned potential PET-MAD, whose search is in its own record, and r²SCAN+rVV10 then relaxed its atoms and its face's cell, with steps from PET-MAD. Areas are those before that, and its bonds are compared with the crystal's with that strain undone. Every atom was free, with no symmetry. The other functionals' values are single points on that structure and on its crystal's. By our own marks, a film keeps its phase if at most a twentieth of its middle layers' bonds break, as few are new, and as vectors they lie within 0.35 Å of the crystal's on average. A bond that moves by over 1.2 Å counts as broken.", "known_errors": ["r²SCAN+rVV10's bare surface energies, as means over Wulff shapes, against 17 measured on oxides, nearly all by calorimetry on powders: 28% off on average (our mark is 25%), and 7 are too large in size; the changes between them are 79% off (mark 50%), and 37 of 49 go the right way. This missed our marks. The measurements disagree too: monoclinic ZrO2 has 3.45 J/m² by its heat of solution (Radha et al., 2009), and 1.93 by that of adsorbing water (Drazin and Castro, 2015).", "r²SCAN+rVV10's shifts of the outer atoms, against 18 from diffraction on TiO2, Al2O3, MgO and ZnO: 64% off on average (our mark is 40%), and 12 are too large in size; 16 of 18 have the right sign. This missed our marks.", "The crystals' ionisation energies in HSE06, one-shot or self-consistent, against 9 from photoemission on oxides and GaN: 7% off on average (our mark is 10%), and 3 are too large in size; the changes between them are 71% off (mark 50%), and 24 of 27 go the right way. This missed our marks.", "A search with twice the effort, from another seed, found a lower form, by over 0.02 J/m², in 0 of 40 bare films that keep their phase. The largest gain was 0.00 J/m², or 0% of their mean surface energy.", "The records give the forms so found, but a film with no such start may have missed as much.", "In PBEsol, Quantum ESPRESSO's energies for each area differ from VASP's by 1.1% on average, in 82 of our bare films.", "On average over the 306 of our bare Hf0.5Zr0.5O2 films that had both, one-shot HSE06 differs from self-consistent HSE06 by 0.2% in the energy for each area, +0.05 eV (+0.6%) in the ionisation energy and +0.13 eV (+2.4%) in the gap."], "doubts": ["Some of these results are doubtful; see the notes after them."], "thickness_at_the_crystal's_density_nm": 0.88, "r²SCAN+rVV10_phase": "Of the 53 bonds that its middle has as cut, it has broken 0, and it has made 0 new. As vectors they lie 0.15 Å from the crystal's. The coordination there is 6.7. So it keeps its phase.", "energies": {"about": "The film's energy over that of its crystal, for the area of its two faces, so it's their mean.", "excess_energy_J_per_m2": {"r²SCAN+rVV10": 1.52, "r²SCAN": 1.298, "PBEsol": 1.213, "LDA": 1.399, "one-shot HSE06": 1.168, "HSE06": 1.165, "spread_as_percent_of_the_main_value": 23}, "the_compound's_usual_phase": "monoclinic (P2₁/c)", "the_film's_energy_over_that_phase's_crystal_meV_per_cation": {"r²SCAN+rVV10": 756.1, "r²SCAN": 667.3, "PBEsol": 628.1, "LDA": 704.0, "one-shot HSE06": 617.5, "HSE06": 616.4}, "its_own_crystal's_part_of_that_meV_per_cation": {"r²SCAN+rVV10": 38.7, "r²SCAN": 54.6, "PBEsol": 55.2, "LDA": 43.3, "one-shot HSE06": 66.1, "HSE06": 66.5}}, "r²SCAN+rVV10_stress": {"principal_strains_percent": [-2.14, -2.51], "energy_gained_by_freeing_the_lattice_meV_per_cation": 34.9}, "r²SCAN+rVV10_polarisation": {"the_crystal's_bound_charge_by_formal_charges": "0.87 e on each face of the cell (31 μC/cm²), positive on the bottom", "cations'_mean_shift_against_the_anions_along_x_y_and_the_normal_A": {"in_the_crystal": [0.204, -0.127, -0.16], "in_the_film's_middle": [0.172, -0.112, -0.059]}, "about_that_shift": "The film's is the crystal's, plus the mean change in each middle cation's offset from the centre of the 8 anions that are its nearest in the unstrained crystal. ", "that_shift_in_the_middle_along_the_crystal's_as_percent_of_it": 71}, "levels_eV": {"the_top's_vacuum_over_the_bottom's": {"r²SCAN+rVV10": 1.2, "r²SCAN": 1.2, "PBEsol": 1.1, "LDA": 1.11, "HSE06": 1.28}, "about_the_edges": "Against the vacuum beside each face. The film's own edges are its last filled and first empty levels, wherever in the film they lie. The crystal's edges are those of the bulk, placed by the mean potential at the middle layers' cations, so they leave out surface states and confinement.", "the_film's_own_edges": {"r²SCAN+rVV10": {"top": {"ionisation_energy": 7.49, "electron_affinity": 3.71}, "bottom": {"ionisation_energy": 6.29, "electron_affinity": 2.51}, "gap": 3.78}, "one-shot HSE06": {"top": {"ionisation_energy": 8.23, "electron_affinity": 3.24}, "bottom": {"ionisation_energy": 7.03, "electron_affinity": 2.04}, "gap": 4.99}, "HSE06": {"top": {"ionisation_energy": 8.2, "electron_affinity": 3.36}, "bottom": {"ionisation_energy": 6.92, "electron_affinity": 2.08}, "gap": 4.83}}, "the_crystal's_edges": {"r²SCAN+rVV10": {"top": {"ionisation_energy": 7.87, "electron_affinity": 3.33}, "bottom": {"ionisation_energy": 6.68, "electron_affinity": 2.13}, "gap": 4.55}, "one-shot HSE06": {"top": {"ionisation_energy": 8.62, "electron_affinity": 2.84}, "bottom": {"ionisation_energy": 7.42, "electron_affinity": 1.65}, "gap": 5.78}, "HSE06": {"top": {"ionisation_energy": 8.62, "electron_affinity": 2.94}, "bottom": {"ionisation_energy": 7.34, "electron_affinity": 1.65}, "gap": 5.69}}}, "r²SCAN+rVV10_structure": {"about": "Coordinations are Hoppe's effective ones, with their weighted bond lengths. An anion's charge is Bader's, with its hydrogens'. A face's anions are those down to 1.2 Å under its outer layer of cations.", "space_group_within_0.05_A": "P1", "its_cut_leaves_two_like_faces": false, "the_crystal": {"coordination": 6.8, "bond_A": 2.139, "bader_charge_e": 2.67, "anions": ["4 O on 3 cations at 2.11 Å, -1.33 e", "4 O on 4 cations at 2.18 Å, -1.35 e"]}, "layers_of_cations_from_the_top": {"coordination": [5.7, 6.7, 5.7], "bond_A": [2.103, 2.116, 2.107], "bader_charge_e": [2.64, 2.67, 2.64]}, "spacings_between_them_A": [3.028, 3.028], "their_changes_from_the_crystal's_percent": [2.7, 2.7], "each_face's_anions_and_any_foreign_ones_inside": {"top": ["2 O on 2 cations at 1.99 Å, -1.26 e", "4 O on 3 cations at 2.12 Å, -1.33 e", "2 O on 4 cations at 2.18 Å, -1.34 e"], "bottom": ["1 O on 2 cations at 2.02 Å, -1.28 e", "5 O on 3 cations at 2.15 Å, -1.34 e", "2 O on 4 cations at 2.17 Å, -1.34 e"]}, "cell_A": [[6.979, -0.013, 0.0], [3.449, 6.199, 0.0], [0.0, 0.0, 22.2]], "fractional_positions": {"O": "0.5882 0.6632 0.6846; 0.0720 0.3140 0.6766; 0.1176 0.7051 0.6706; 0.6229 0.2377 0.6701; 0.4547 0.0283 0.6304; 0.9856 0.0471 0.6058; 0.4358 0.5560 0.5912; 0.8600 0.6304 0.5889; 0.2576 0.3299 0.5497; 0.7209 0.0093 0.5391; 0.3055 0.9105 0.5340; 0.7864 0.3675 0.5304; 0.1172 0.7109 0.4962; 0.6494 0.7252 0.4687; 0.1056 0.2303 0.4567; 0.5098 0.3122 0.4499; 0.9090 0.0209 0.4146; 0.3845 0.6867 0.4009; 0.9691 0.5825 0.3999; 0.4480 0.0427 0.3955; 0.7659 0.4024 0.3431; 0.2989 0.3966 0.3283; 0.7638 0.9043 0.3223; 0.1593 0.9912 0.3154", "Hf": "0.3007 0.3687 0.6402; 0.3113 0.8378 0.6360; 0.9787 0.0461 0.5070; 0.9691 0.5294 0.5031; 0.6519 0.7218 0.3737; 0.6177 0.2123 0.3639", "Zr": "0.7855 0.4034 0.6377; 0.7923 0.9125 0.6337; 0.4582 0.5789 0.4985; 0.4511 0.0726 0.4935; 0.1216 0.2496 0.3628; 0.1057 0.7663 0.3561"}}, "notes_on_the_results": {"doubts": ["By formal charges, the crystal's polarisation and any moved ions leave over 11 μC/cm² on each face. So its energy and stress include those of the field and the changed polarisation throughout it, and aren't its faces' own."]}, "run_times": ["a crystal's r²SCAN+rVV10 relaxation in VASP, with steps from PET-MAD, 5 runs (12 to 24 atoms): 246 to 776 s each on 16 vCPUs (AMD EPYC, Intel Xeon).", "a search of the faces with the learned potential PET-MAD, 2 runs (36 atoms): 219 to 432 s each on 16 vCPUs (AMD EPYC).", "a film's r²SCAN+rVV10 relaxation in VASP, with steps from PET-MAD, 4 runs (36 atoms): 451 to 2,120 s each on 16 vCPUs (AMD EPYC, Intel Xeon).", "relaxations with the learned potential PET-MAD (36 atoms): 25 s on 8 vCPUs (Intel Xeon).", "a film's single points in VASP, in r²SCAN+rVV10, r²SCAN, PBEsol and the LDA, with Bader's charges by critic2 (36 atoms): 455 s on 16 vCPUs (Intel Xeon).", "a film's one-shot HSE06 single point in VASP, after one in r²SCAN+rVV10 (36 atoms): 469 s on 16 vCPUs (Intel Xeon).", "a film's HSE06 single point in VASP, after one in r²SCAN+rVV10 (36 atoms): 3,131 s on 32 vCPUs (AMD EPYC).", "a crystal's single points in VASP, in r²SCAN+rVV10, r²SCAN, PBEsol and the LDA, with Bader's charges by critic2 (12 atoms): 248 s on 8 vCPUs (AMD EPYC).", "a crystal's one-shot HSE06 single point in VASP, after one in r²SCAN+rVV10, 3 runs (12 atoms): 174 to 248 s each on 8 vCPUs (AMD EPYC).", "a crystal's HSE06 single point in VASP, after one in r²SCAN+rVV10, 3 runs (12 atoms): 929 to 1,592 s each on 32 vCPUs (AMD EPYC).", "a crystal's single points in VASP, in r²SCAN+rVV10, r²SCAN, PBEsol and the LDA, with Bader's charges by critic2, 2 runs (12 atoms): 169 to 322 s each on 16 vCPUs (AMD EPYC)."]}